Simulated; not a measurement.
{"formula": "YPt2Ga2", "space_group": "P4/nmm", "property": "electric field gradients and quadrupole couplings", "method": {"name": "r²SCAN", "program": "dft", "known_error": "These runs use's own PAW data, which differ from the ground state's."}, "notes": ["The gradients are for atoms at rest. Vzz is the tensor's principal value of largest size. A coupling is the size of eQVzz/h, for the isotope's tabulated quadrupole moment Q (Stone, IAEA, INDC(NDS)-0833, 2021). A site's number counts its element's sites in the structure's order.", "Spin–orbit coupling is left out, which can move the gradients at and beside Pt. In our tests it moved some heavy elements' by next to nothing, and Bi's in Bi₂Se₃ by over half."], "caution": "Some of these results are doubtful; see the notes after them.", "values": {"sites": {"Y": {"Vzz_1e21_V_per_m2": 4.91, "asymmetry": 0.0}, "Pt1": {"Vzz_1e21_V_per_m2": 3.15, "asymmetry": 0.0, "Vzz_axis": "along c"}, "Pt2": {"Vzz_1e21_V_per_m2": -2.87, "asymmetry": 0.0, "Vzz_axis": "along c (towards a neighbouring Ga)"}, "Ga1": {"Vzz_1e21_V_per_m2": -3.06, "asymmetry": 0.0, "isotope": "69Ga", "quadrupole_coupling_size_MHz": 12.6, "highest_NQR_line_MHz": 6.32}, "Ga2": {"Vzz_1e21_V_per_m2": -5.32, "asymmetry": 0.0, "isotope": "69Ga", "quadrupole_coupling_size_MHz": 22.0, "highest_NQR_line_MHz": 11.0}}}, "structure": {"origin_choice": 2, "cell": {"a": 4.121, "c": 10.747}, "sites": [["Y", "2c", 0.25, 0.25, 0.2548], ["Pt", "2a", 0.75, 0.25, 0], ["Pt", "2c", 0.25, 0.25, 0.6389], ["Ga", "2b", 0.75, 0.25, 0.5], ["Ga", "2c", 0.25, 0.25, 0.8655]], "relaxed_in": "r²SCAN", "starting_structure": "a calculated one from the Alexandria database"}, "ground_state": {"method": "r²SCAN", "program": "dft", "energy_above_hull_meV_per_atom": 5, "magnetic_order": "none"}, "notes_on_the_results": {"notes": ["At Pt1, a coarser mesh of k-points changes the gradient by 9%.", "At Pt2, a coarser mesh of k-points changes the gradient by 5%.", "By Löwdin's projections in the DFT code, Pt1's d orbitals hold 8.98 electrons, and dxy + dx²−y² − (dxz + dyz)/2 − dz² is −0.07, with z along the axis of Vzz; Pt2's d orbitals hold 9.00 electrons, and dxy + dx²−y² − (dxz + dyz)/2 − dz² is +0.01, with z along the axis of Vzz. These counts move charge from anions to cations, so they compare only between sites with like neighbours, and to about 0.03 electron. A positive imbalance makes Vzz more positive, but uneven p orbitals, which aren't counted, often outweigh it.", "The gradient at Pt1 and Pt2 is what is left of large parts that cancel.", "At Y, Ga1 and Ga2, a coarser mesh of k-points may change the gradient by up to a quarter, or by 0.04 × 10²¹ V/m² where it is small.", "We haven't compared a gradient at Pt1 and Pt2 with measurement, so the known error doesn't cover it."]}, "run_times": {"this_property": ["r²SCAN single point with electric field gradients (10 atoms, 2,250 k-points): 49 s on 4 vCPUs (Intel Xeon).", "r²SCAN single point with electric field gradients on a coarser k-mesh as a check (10 atoms, 968 k-points): 65 s on 4 vCPUs (Intel Xeon).", "r²SCAN single point (10 atoms, 486 k-points): 29 s on 4 vCPUs (AMD EPYC).", "Together these used 9.5 vCPU-minutes."]}}